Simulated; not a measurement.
{"fragment": "Ti(cyclo[CCHCHCHCH])", "formula": "TiC5H4", "face": "C54-TiSi₂(131)", "about": "Part of a network of reactions for the thermal atomic layer deposition of TiSi2 on itself. The slab was cut from the crystal at rev-vdW-DF2's lattice (a = 4.805, b = 8.267, c = 8.541 Å), and is 7.5 Å thick, with its lowest 50% of atoms held and Si and Ti outermost. In rev-vdW-DF2 its surface energy is 10% above that of the lowest face that was tried, (111), at chemical potentials midway between those of the film's equilibria with its two neighbouring solids. In rev-vdW-DF2's tests of this slab with Cl, CO and an adatom, a finer k-mesh than the energies' moved an energy of adsorption by up to 0.01 eV (0.8%), a wider cell (where the site was the same) by 0.008 eV (0.5%), and more held layers by 0.01 eV (0.7%), where the percentages are of those energies' mean size. By rev-vdW-DF2's static energies this ending would take up more Si even at the film's Si-poor limit, so a lone fragment here binds to a face that would probably be partly covered. The film is taken to be this form of the crystal, though it may grow in another, or be amorphous.", "method": "Plane-wave PAW DFT. rev-vdW-DF2 made the structures and vibrations, from starts that learned potentials proposed, and r²SCAN+rVV10, optB88-vdW and RPBE are single points on those structures. optB88-vdW is close kin to rev-vdW-DF2, so their agreement shows little, and RPBE has no dispersion, so it binds large fragments too weakly. A star marks what is adsorbed. Each fragment is alone in its cell on a clean face, where a film that grows is crowded and rough. Energies are electronic, with no zero-point energy unless they say so. The slab is Ti24Si48, with its lowest 36 atoms held, in a cell of 1.11 nm² by 25 Å, with a dipole correction. Its k-mesh is 2×2 shifted for structures and 3×3 shifted for energies, which are extrapolated from a Gaussian smearing of 0.2 eV. Each energy had a search for lower electronic states. rev-vdW-DF2's also tested for a magnet, and the other methods have spin only where it found one. Free molecules and solids were relaxed in rev-vdW-DF2 too, in cells and meshes of their own, and each method has one cutoff for them and the slab. Atoms count as bonded within 1.22 times the sum of their covalent radii plus 0.1 Å, and hollows of different stacking aren't told apart. Wavenumbers are with the slab held still, so by the reduced mass the stretch of a bond to one of its atoms is too low, by up to about half where that atom is much the lighter.", "search": "The learned potential PET-MAD relaxed 112 starts, which were made by docking it at random sites. It then tried 96 changes to the lowest. Another learned potential relaxed 144 more starts. DFT relaxed 5 of the proposed structures.", "known_errors": ["Against 9 binding energies of H, O and small molecules on Ru, Rh and Ir, derived from measurements, the mean absolute error was 0.33 eV (29% of the mean size) in rev-vdW-DF2, 0.49 (43%) in r²SCAN+rVV10, 0.33 (29%) in optB88-vdW and 0.29 (25%) in RPBE. In rev-vdW-DF2, all of them were too strong. RPBE's error is mostly that of NH₃ and two alkanes, which it binds too weakly or not at all. In rev-vdW-DF2, 7 differences between them of over 0.2 eV (0.61 on average) were 25% off, and 100% had the right sign. So rev-vdW-DF2 missed our pass mark (0.2 eV and 25%, with differences under 50% off and 85% right in sign). Trends between faces are barely tested. No measured case had a halogen, a precursor or a large ligand, or was on Mo or a compound.", "In all 26 whole reactions that were checked against tabulated enthalpies (of metal halides, carbonyls and RuO₄), all four methods put the way from the gaseous precursor to the film too far uphill, by a mean 1.6 to 1.9 eV a molecule (47% to 57% of the mean size). Their spread doesn't show this error, and how it's shared among the steps is unknown.", "A random 75 early fragments were searched again, about three times as hard and from another seed. In rev-vdW-DF2 that found a state over 0.1 eV lower (3% of a mean formation energy) in 6 of them, by at most 0.8 eV. The larger ones among them had had about 50 to 65 starts on PET-MAD, where later ones have 112."], "first_starts_that_became_something_else_on_PET-MAD": {"TiH(cyclo[CCCHCHCH])*": 4}, "formation_energy_eV": {"reaction": "Ti(solid) + 5 CH4(g) → Ti(cyclo[CCHCHCHCH])* + 8 H2(g)", "rev-vdW-DF2": 4.01, "r²SCAN+rVV10": 4.64, "optB88-vdW": 4.02, "RPBE": 5.54, "range": "1.53 eV, 34% of their mean size (0.63 eV without RPBE)", "signs": "agree"}, "in_rev-vdW-DF2": {"bonded": "Ti to 2 Si and 3 Ti; C to 1 Si and 1 Ti; C to 1 Ti", "bonds_to_the_slab_Å": {"Ti1–Si(s)": [2.4, 2.58], "Ti1–Ti(s)": [2.79, 3.02, 3.17], "C2–Si(s)": [1.91], "C2–Ti(s)": [2.6], "C3–Ti(s)": [2.39]}, "own_bonds_Å": {"Ti1–C2": 2.42, "Ti1–C3": 2.34, "C2–C3": 1.45, "Ti1–C5": 2.32, "C3–C5": 1.44, "Ti1–C7": 2.34, "C5–C7": 1.41, "Ti1–C9": 2.32, "C2–C9": 1.45, "C7–C9": 1.43}, "bader_charge_e": -0.33, "bader_charges_e": {"Ti1": 1.07, "C2": -0.79, "C3": -0.3, "C5": -0.16, "C7": -0.14, "C9": -0.19}, "work_function_eV": {"clean": 4.38, "with_it": 3.88}, "d_band_centre_of_the_bonded_atoms_when_clean_eV": 1.04, "largest_move_of_a_slab_atom_Å": 0.25, "wavenumbers_cm-1": "94 112 151 217 229 245 303 347 367 568 572 751 758 789 821 844 853 992 1011 1048 1087 1138 1252 1318 1355 1397 2907 3101 3119 3133", "poses_and_their_eV_above_it_on_the_structures_mesh": [["Ti to 2 Si and 3 Ti; C to 1 Si and 1 Ti; C to 1 Ti", 0.0], ["Ti to 2 Si and 3 Ti; C to 1 Si and 2 Ti; C to 1 Ti", 0.02], ["Ti to 4 Si and 2 Ti; C to 1 Ti", 0.15], ["Ti to 3 Si and 2 Ti; C to 1 Ti", 0.23], ["Ti to 3 Si and 2 Ti; C to 1 Si and 1 Ti; C to 1 Ti", 0.26]], "structure_Å": "Ti1 0.00 0.00 1.49; C2 -0.94 2.22 1.57; C3 0.36 2.20 2.20; H4 1.18 2.93 2.01; C5 0.32 1.34 3.35; H6 1.15 1.15 4.03; C7 -0.99 0.81 3.45; H8 -1.35 0.13 4.22; C9 -1.74 1.27 2.33; H10 -2.81 1.11 2.18; Si(s) -0.51 0.17 -0.85; Ti(s) 1.98 -0.84 -0.63; Ti(s) -2.57 -1.07 -0.04; Ti(s) 1.06 2.05 -0.08; Si(s) -0.07 -2.22 0.16; Si(s) -1.50 3.26 0.06"}, "run_times": ["a search for a fragment's poses with the learned potential PET-MAD (82 atoms): 843 s on 16 vCPUs (Intel Xeon).", "relaxations with a learned potential, and not DFT (82 atoms): 36 s on one shared H100.", "rev-vdW-DF2 relaxation of a slab, 6 runs (72 to 82 atoms): 31 to 408 s each on 16 vCPUs (AMD EPYC, Intel Xeon).", "rev-vdW-DF2 single point on a slab, with a search for lower electronic states, 4 runs (72 to 82 atoms): 14 to 622 s each on 16 vCPUs (AMD EPYC, Intel Xeon).", "r²SCAN+rVV10 single point on a slab, with a search for lower electronic states, 2 runs (72 to 82 atoms): 104 to 115 s each on 16 vCPUs (AMD EPYC).", "optB88-vdW single point on a slab, with a search for lower electronic states, 2 runs (72 to 82 atoms): 31 to 68 s each on 16 vCPUs (AMD EPYC).", "RPBE single point on a slab, with a search for lower electronic states, 2 runs (72 to 82 atoms): 35 to 40 s each on 16 vCPUs (AMD EPYC, Intel Xeon).", "rev-vdW-DF2 force constants of an adsorbate by finite differences in the DFT code, 2 runs (82 atoms): 313 to 402 s each on 16 vCPUs (AMD EPYC)."]}